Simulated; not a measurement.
{"material": "amorphous Ge₁₅Se₈₅", "family": "selector and phase-change alloys", "design": {"base": "Se", "second": "Ge", "second_percent": 15, "third": null, "third_percent": 0, "fourth": null, "fourth_percent": 0}, "nominal_atomic_percent": {"Ge": 15.0, "Se": 85.0}, "method": "One cell of this glass, which learned potentials quenched from the melt and DFT then relaxed. One cell's values scatter about the glass's. The melts were cooled under a load, which was chosen to bring six trial glasses near their measured densities. So fast a quench leaves more disorder than a real glass has, and the composition may really crystallise or unmix. VASP then calculated the cells in r²SCAN+rVV10 at one k-point, without spin. A cell counts as relaxed if no force is over 0.15 eV/Å. A learned potential proposes how the ions follow a strain or a field, and directions in which it slides are pinned. That can leave one cell's modulus a fifth too high. The moduli are Voigt's averages, an upper bound. Neighbours are counted within 0.4 Å of the sum of their covalent radii but not across four-membered rings, and their means are over the atoms. The mean bond length averages each kind of bond's median. The formation energy is from the elements' crystals and molecules, whose runs had their own cutoff and k-meshes, with no correction. The electrons' responses are plain r²SCAN's. The spectrum is of independent electrons on a finer mesh, with the empty bands raised by HSE06's shift. Tauc's line is fitted where α is 100,000 to 400,000 per cm. The index is at 1550 nm, from that spectrum alone. The index leaves out the defects' absorption, below the Tauc gap or under 0.25 eV in r²SCAN. A nearly gapless cell's index can be a fifth from the others'.", "check_against_measurements": {"summary": "Against measurements on chalcogenide films and glasses, this method's mean error, and its root-mean-square error in a change, were: density 3% low and 4% (32 cases, and 1 with no value); Young's modulus 14% low and 20% (32 cases); index 7% high and 11% (18 cases); dielectric constant κ 4% high and 24% (8 cases, and 2 with no value); Tauc gap 22% low and 29% (27 cases). Over amorphous materials of all sorts, they were 1% high and 2% for 50 bond lengths, and 1% high and 13% for 53 coordination numbers. Between like materials the Tauc gap did no better than predicting no change. There were too few cases to judge dielectric constant κ. No formation energy or thermal conductivity was compared.", "properties": {"density": {"bar": "met", "least_change_taken_as_resolved": "10%"}, "Young's modulus": {"bar": "missed, with an error in a change of 20%, against a bar of 13% and 44% for predicting no change", "least_change_taken_as_resolved": "22%"}, "refractive index": {"bar": "missed, with an error in a change of 11%, against a bar of 3.5% and 22% for predicting no change", "least_change_taken_as_resolved": "13%"}, "mean bond length": {"bar": "missed, with an error in a change of 2.7% among films, against a bar of 2% and 22% for predicting no change", "least_change_taken_as_resolved": "4%"}, "mean coordination number": {"bar": "missed, with an error in a change of 13% (15% among films), against a bar of 10% and 69% for predicting no change", "least_change_taken_as_resolved": "17%"}}, "failed": {"Tauc gap, between like materials": "an error in a change of 29%, against a bar of 9% and 24% for predicting no change"}}, "atoms_in_the_cell": {"Ge": 15, "Se": 85}, "density_g_per_cm3": 4.256, "youngs_modulus_gpa": 13.199, "mean_coordination": 2.3, "mean_bond_length_angstrom": 2.371, "formation_energy_ev_per_atom": -0.055, "static_dielectric_constant": 7.879, "refractive_index": 2.554, "tauc_gap_ev": 1.579, "bulk_modulus_gpa": 9.843, "shear_modulus_gpa": 5.17, "electronic_dielectric_constant": 6.465, "hse06_gap_between_levels_at_gamma_ev": 1.722, "failures": [], "structure_from_the_learned_potential": {"cubic_cell_side_angstrom": 14.518, "positions_angstrom": {"Ge": [[2.039, 12.936, 10.056], [5.772, 13.24, 1.09], [13.218, 6.84, 6.369], [13.145, 0.903, 5.92], [0.513, 3.783, 6.956], [10.879, 10.695, 10.684], [8.268, 4.89, 12.48], [9.686, 1.691, 13.558], [3.436, 10.829, 11.752], [6.137, 10.698, 3.628], [2.918, 5.605, 14.416], [3.291, 8.828, 4.228], [11.347, 12.868, 4.623], [11.278, 3.95, 11.333], [0.517, 0.832, 8.932]], "Se": [[4.639, 8.787, 11.39], [11.075, 1.872, 5.162], [6.415, 9.449, 10.035], [7.378, 11.203, 11.419], [10.45, 12.489, 6.786], [12.674, 11.79, 9.552], [0.073, 11.791, 13.745], [10.484, 5.265, 13.135], [12.777, 4.615, 7.195], [6.028, 0.004, 3.117], [7.86, 8.411, 13.132], [11.123, 11.143, 2.985], [7.847, 0.155, 6.322], [14.173, 8.337, 7.992], [6.847, 13.985, 13.62], [1.297, 10.772, 10.686], [1.53, 1.307, 1.513], [13.405, 10.645, 2.688], [10.305, 4.805, 9.319], [8.125, 5.305, 10.132], [9.6, 8.481, 0.239], [14.329, 1.157, 14.5], [11.135, 2.641, 0.682], [0.794, 0.122, 11.167], [12.371, 0.745, 1.298], [7.999, 11.293, 4.937], [10.179, 4.929, 3.513], [0.756, 9.862, 6.594], [5.44, 6.459, 7.928], [12.849, 8.113, 11.43], [4.16, 7.038, 1.299], [4.412, 3.803, 13.999], [1.752, 13.646, 7.815], [7.497, 1.355, 9.765], [2.707, 10.901, 3.229], [12.089, 10.885, 7.471], [3.347, 10.908, 14.166], [7.569, 2.766, 13.275], [13.593, 4.302, 11.511], [8.457, 7.781, 2.114], [8.888, 8.979, 7.704], [4.318, 12.771, 10.711], [8.984, 11.994, 9.961], [1.919, 5.561, 6.352], [5.608, 8.429, 4.029], [1.233, 3.484, 2.454], [12.684, 12.742, 12.783], [10.706, 8.362, 10.329], [6.749, 4.921, 4.63], [3.576, 3.02, 11.94], [2.015, 6.683, 12.502], [0.367, 6.352, 4.721], [0.603, 2.046, 5.346], [3.618, 5.567, 9.034], [0.809, 4.765, 0.592], [3.527, 13.173, 0.2], [14.377, 12.42, 1.48], [13.056, 7.558, 14.413], [11.415, 7.939, 5.242], [13.644, 13.392, 4.835], [8.841, 1.783, 7.928], [4.351, 12.071, 4.422], [9.423, 7.19, 6.287], [6.705, 11.065, 1.37], [5.321, 3.592, 3.259], [12.764, 0.931, 8.264], [6.778, 6.391, 13.568], [13.801, 6.326, 10.294], [12.822, 7.382, 2.264], [6.215, 13.714, 7.663], [0.722, 8.259, 13.721], [2.287, 7.207, 2.829], [8.612, 5.431, 1.86], [10.827, 1.611, 11.461], [9.134, 13.983, 14.22], [5.411, 1.197, 8.675], [12.317, 5.077, 2.58], [6.877, 2.074, 2.373], [6.6, 4.588, 6.929], [10.259, 0.248, 3.661], [11.143, 10.974, 13.026], [1.525, 2.962, 8.913], [2.954, 9.011, 6.57], [4.949, 3.932, 10.321], [7.112, 10.287, 6.884]]}}, "structure_relaxed_by_dft": {"cubic_cell_side_angstrom": 14.493, "positions_angstrom": {"Ge": [[2.004, 12.904, 10.158], [5.783, 13.1, 1.28], [13.156, 6.78, 6.398], [13.167, 0.92, 5.832], [0.539, 3.769, 6.912], [11.055, 10.652, 10.536], [8.182, 4.899, 12.386], [9.521, 1.68, 13.572], [3.474, 10.822, 11.888], [6.318, 10.483, 3.776], [2.894, 5.829, 14.398], [3.394, 8.76, 4.391], [11.44, 12.837, 4.561], [11.23, 3.921, 11.31], [0.54, 0.812, 8.87]], "Se": [[4.909, 8.994, 11.198], [11.065, 1.846, 5.128], [6.194, 10.204, 9.693], [7.579, 11.487, 11.224], [10.536, 12.464, 6.708], [12.886, 11.678, 9.391], [0.144, 11.926, 13.698], [10.399, 5.322, 13.025], [12.744, 4.536, 7.187], [5.999, 14.428, 3.272], [7.77, 8.494, 13.009], [11.234, 11.155, 2.865], [7.689, 0.083, 6.28], [14.12, 8.295, 8.024], [6.702, 13.917, 13.746], [1.348, 10.7, 10.763], [1.43, 1.466, 0.897], [13.521, 10.697, 2.57], [10.277, 4.691, 9.256], [8.049, 5.112, 10.003], [9.569, 8.452, 0.088], [13.972, 1.425, 14.132], [10.806, 2.62, 0.851], [0.694, 0.148, 11.133], [12.237, 0.799, 1.167], [8.402, 10.762, 4.838], [10.07, 5.004, 3.504], [0.774, 9.798, 6.653], [5.368, 6.34, 8.007], [12.891, 8.036, 11.359], [4.181, 7.181, 1.366], [4.347, 3.985, 14.059], [1.786, 13.523, 7.872], [7.43, 1.227, 9.765], [2.958, 10.882, 3.416], [12.044, 10.756, 7.383], [3.381, 10.731, 14.308], [7.44, 2.809, 13.288], [13.555, 4.26, 11.521], [8.438, 7.875, 2.024], [8.402, 8.25, 7.752], [4.198, 12.921, 11.06], [9.299, 12.134, 9.847], [1.899, 5.6, 6.325], [5.704, 8.259, 4.296], [1.266, 3.429, 2.219], [12.653, 12.768, 12.758], [10.797, 8.313, 10.162], [6.573, 4.817, 4.701], [3.445, 3.05, 12.086], [2.093, 7.08, 12.522], [0.332, 6.372, 4.725], [0.653, 2.069, 5.263], [3.482, 5.591, 9.176], [0.763, 5.061, 0.662], [3.514, 12.98, 0.433], [14.457, 12.549, 1.472], [12.943, 7.559, 14.327], [11.399, 7.995, 5.317], [13.731, 13.371, 4.795], [8.805, 1.574, 7.913], [4.648, 11.941, 4.675], [9.249, 7.129, 5.947], [6.72, 10.92, 1.479], [5.232, 3.528, 3.226], [12.771, 0.943, 8.173], [6.693, 6.458, 13.413], [13.855, 6.22, 10.238], [12.704, 7.424, 2.215], [6.128, 13.545, 7.621], [0.631, 8.413, 13.877], [2.313, 7.269, 2.9], [8.492, 5.522, 1.857], [10.829, 1.581, 11.574], [9.048, 13.875, 14.064], [5.337, 1.032, 8.73], [12.238, 5.123, 2.617], [6.791, 2.006, 2.384], [6.38, 4.427, 7.011], [10.267, 0.203, 3.626], [11.285, 10.854, 12.894], [1.624, 2.915, 8.824], [2.973, 8.939, 6.718], [4.774, 3.927, 10.403], [7.538, 10.42, 6.963]]}}, "run_times": ["melt and quench on a learned NEP in LAMMPS, and an anneal on PET-MAD-S 1.6, 6 runs (100 atoms): 834 to 2,710 s each on 4 vCPUs (AMD EPYC, Intel Xeon).", "r²SCAN+rVV10 relaxation in VASP, 6 runs (100 atoms): 252 to 1,054 s each on 16 vCPUs (AMD EPYC, Intel Xeon).", "r²SCAN response to a field in VASP, 4 runs (100 atoms): 1,170 to 2,705 s each on 16 vCPUs (AMD EPYC, Intel Xeon).", "r²SCAN+rVV10 force constants in VASP, 4 runs (100 atoms): 428 to 719 s each on 16 vCPUs (AMD EPYC, Intel Xeon).", "r²SCAN+rVV10 elastic constants in VASP, 6 runs (100 atoms): 674 to 1,394 s each on 16 vCPUs (AMD EPYC, Intel Xeon).", "HSE06 levels in VASP, 4 runs (100 atoms): 200 to 323 s each on 16 vCPUs (AMD EPYC).", "r²SCAN optical spectrum in VASP, 4 runs (100 atoms): 406 to 716 s each on 16 vCPUs (AMD EPYC, Intel Xeon)."]}